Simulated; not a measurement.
{"formula": "Rh3Ga2Al", "space_group": "P4/mmm", "property": "Bader charges", "method": {"name": "r²SCAN, with Bader's analysis of the density", "program": "our DFT code", "known_error": "In our tests on over 100 crystals, our DFT code's and VASP's mean charges of an element differed by 0.01 e in the median, and by about 0.3 e at most, in perchlorates, where our DFT code's match a calculation with all the electrons."}, "notes": ["Sites are numbered by element in the order of the structure's list, and are given only where an element's atoms differ by 0.05 e or more.", "A Bader charge is not an oxidation state: in a salt it's usually smaller, and in an alloy it also counts how the atoms share the space.", "Our own script averages the atoms' charges, and gives any maximum of the density on a bond between two like atoms of a non-metal or metalloid to those atoms.", "Electrons between the atoms, as in an electride, count as an atom's unless the density has a maximum there."], "structure": {"cell": {"a": 2.993, "c": 8.98}, "sites": [["Rh", "1a", 0, 0, 0], ["Rh", "2g", 0, 0, 0.3345], ["Ga", "2h", 0.5, 0.5, 0.1678], ["Al", "1d", 0.5, 0.5, 0.5]], "relaxed_in": "r²SCAN", "starting_structure": "a calculated one from the Alexandria database"}, "values": {"mean_charges_e": {"Rh": -1.14, "Ga": 0.66, "Al": 2.09}, "charges_of_unlike_sites_e": {"Rh1": -0.68, "Rh2": -1.37}, "mean_basin_volumes_Å3": {"Rh": 17.9, "Ga": 10.8, "Al": 5.0}}, "ground_state": {"method": "r²SCAN", "program": "our DFT code", "energy_above_hull_meV_per_atom": 1, "magnetic_order": "none"}, "run_times": {"this_property": ["Our DFT code, r²SCAN single point with Bader charges (6 atoms, 1,152 k-points): 16 s on 4 vCPUs (AMD EPYC)."]}}